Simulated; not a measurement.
{"formula": "LaNbO4", "space_group": "I4_1/a", "property": "quasiparticle band gap", "method": {"name": "G₀W₀ from r²SCAN with the DFT code's correction for the incomplete basis and the self-energy's off-diagonal terms, without phonons or spin–orbit coupling, but for the values that name the coupling", "program": "The DFT code, with the basis correction and the off-diagonal terms from", "known_error": "In our tests on 3 compounds of La or Th, G₀W₀ from r²SCAN with the basis correction and the off-diagonal terms missed 3 measured band gaps by 0.4 eV on average (by 7% in the median) and by 0.6 at worst, and was always too wide. Spin–orbit coupling was included in those tests."}, "notes": ["For the gap with spin–orbit coupling, each band edge is moved as the coupling moves it in r²SCAN.", "Excitons absorb light below this gap: by some tens of meV in a covalent semiconductor, by up to several tenths of an eV in an oxide, and by 1 to 4 eV where molecular ions or separate groups, such as NO₂⁻ or VO₄³⁻, hold them.", "Coordinates of k are in the reciprocal axes of the conventional cell."], "caution": "Some of these results are doubtful; see the notes after them.", "values": {"band_gap_eV": 6.25, "gap_type": "indirect, but nearly direct", "valence_top_at": "zone-boundary point k = (0, 0, 1)", "conduction_bottom_at": "near k = (0.42, 0.51, 0.34)", "least_direct_gap_eV": 6.27, "least_direct_gap_at": "zone-boundary point k = (0, 0, 1)", "numerical_error_eV": 0.27, "quasiparticle_weight_at_valence_top": 0.76, "quasiparticle_weight_at_conduction_bottom": 0.8, "gap_between_the_same_states_in_r²SCAN_eV": 4.68, "gap_between_the_same_states_with_bare_exchange_eV": 15.5, "band_gap_with_spin_orbit_eV": 6.24, "conduction_bottom_with_spin_orbit_at": "near k = (0.4, 0.52, 0)", "least_direct_gap_with_spin_orbit_eV": 6.27}, "measured": ["Measured on LaNbO4 (monoclinic fergusonite, C2/c): band gap 4.35 eV (powder, UV-vis diffuse reflectance).", "Measured on LaNbO4 (C2/c): optical gap 4.35 eV (from a fit that allows for excitons, at an unstated temperature, by diffuse reflectance, on a powder)."], "structure": {"origin_choice": 2, "cell": {"a": 5.406, "c": 11.625}, "sites": [["La", "4a", 0, 0.25, 0.125], ["Nb", "4b", 0, 0.25, 0.625], ["O", "16f", 0.1609, 0.0067, 0.7109]], "relaxed_in": "r²SCAN", "starting_structure": "a calculated one from the Materials Project"}, "ground_state": {"method": "r²SCAN", "program": "dft", "energy_above_hull_meV_per_atom": 0, "band_gap_eV": 4.68, "magnetic_order": "none"}, "notes_on_the_results": {"notes": ["Other k-points, in another valley or along a flat band, lie so near an edge in energy that whether the gap is direct is too close to tell. Taken at face value, the valence band is 0.02 eV lower at Γ than at the zone-boundary point k = (0, 0, 1), and the conduction band is 0.02 eV higher at the zone-boundary point k = (0, 0, 1) than at a point near k = (0.42, 0.51, 0.34).", "In r²SCAN the valence-band top is at a point near k = (0.02, 0.34, 1), where G₀W₀'s band is too near its own top to tell which is higher.", "On 32 k-points, with the screening and the empty bands cut off at 100 eV, G₀W₀'s gap is an unconverged 6.19 eV between the two states that form the edges with the basis correction, but before the bands mix. Extrapolating the mesh, from 16 and 32 points, changes that by 0.00 eV. The DFT code's own correction for the incomplete basis, taken from two further runs on that finer mesh, one without it and one with it and with the program's own choice of bands and screening cutoff, changes it by +0.12 eV. The self-energy's off-diagonal terms, which let the bands mix, are from one more run on that mesh, with more bands, and change the gap by −0.06 eV. An edge lies between the mesh's points, where the correction is interpolated. The numerical error is about ±0.27 eV, mostly from the basis. The basis's share of that error isn't measured for this crystal, but is taken as 40% of the correction, and at least 0.25 eV. That of the mixing is taken as 1% of the gap.", "r²SCAN can mix the empty f levels of La with the d levels, which the off-diagonal terms can undo.", "The weights Z, the gaps between the same states and any remark on the bands' order are for the states before they mix.", "The compact f levels of La converge very slowly with the basis in GW, so where they form a band edge, the gap rests on the DFT code's correction for that basis, and may be off by a few tenths of an eV.", "Spin–orbit coupling changes r²SCAN's gap by under 0.02 eV.", "The quasiparticle equation is linearised, but for the off-diagonal terms' effect, which is the difference between its roots with and without them. The weights Z are from the runs without the basis correction.", "The DFT code gives the quasiparticle levels and their correction for the basis, and our own scripts extrapolate them in k-points and interpolate them onto a denser mesh of k-points."]}, "run_times": {"this_property": ["G₀W₀@r²SCAN quasiparticle energies with their ground state, 2 runs (12 atoms, 434 bands, 100 eV screening cutoff): 18 s (16 k-points) and 34 s (32 k-points) on 4 vCPUs (AMD EPYC).", "r²SCAN single point with band energies, 2 runs (12 atoms, 75 k-points, bands at 4 k-points): 5 to 7 s each on 4 vCPUs (AMD EPYC).", "G₀W₀@r²SCAN quasiparticle energies without the basis correction, with their ground state (12 atoms, 32 k-points, 434 bands, 100 eV screening cutoff): 40 s on 4 vCPUs (Intel Xeon).", "G₀W₀@r²SCAN quasiparticle energies with the basis correction, with their ground state (12 atoms, 32 k-points, 318 bands, 101 eV screening cutoff): 85 s on 4 vCPUs (Intel Xeon).", "G₀W₀@r²SCAN quasiparticle energies with the basis correction and off-diagonal terms, with their ground state (12 atoms, 32 k-points, 389 bands, 101 eV screening cutoff): 2.2 min on 4 vCPUs (Intel Xeon).", "r²SCAN+SOC single point with band energies (12 atoms, 75 k-points, with a search for the band edges over many further k-points): 13 s on 16 vCPUs (AMD EPYC).", "Together these used 25 vCPU-minutes."]}}